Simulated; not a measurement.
{"formula": "BaCl2", "space_group": "P-62m", "property": "lattice thermal conductivity", "of": {"temperature_K": 600}, "method": {"name": "the phonons' Boltzmann equation with three-phonon, four-phonon and isotope scattering, and wave-like tunnelling between branches, on forces from r²SCAN+rVV10", "program": "The DFT code, phono3py 4.13 and FourPhonon 1.3, with our own scripts for the force constants", "known_error": "In our tests near 300 K, some in PBEsol, crystals that were too anharmonic for this method or had imaginary modes came out at 0.3 to 4 times the measured value."}, "notes": ["An element's sites are numbered in the order in which the structure lists them.", "Wavevectors q are in the reciprocal axes of the conventional cell.", "The remaining notes are on the crystal's structure and ground state.", "The gap of a halide in r²SCAN+rVV10 is typically 25 to 35% too narrow, by our tests."], "caution": "Some of these results are doubtful; see the notes after them.", "structure": {"cell": {"a": 8.052, "c": 4.613}, "sites": [["Ba", "1a", 0, 0, 0], ["Ba", "2d", "1/3", "2/3", 0.5], ["Cl", "3f", 0.4109, 0, 0], ["Cl", "3g", 0.7439, 0, 0.5]], "relaxed_in": "r²SCAN+rVV10", "starting_structure": "a calculated one from the Materials Project"}, "values": {"conductivity_W_per_m_K": null}, "ground_state": {"method": "r²SCAN+rVV10", "program": "dft", "energy_above_hull_meV_per_atom": 0, "magnetic_order": "none"}, "notes_on_the_results": {"notes": ["The conductivity isn't settled, since at 600 K the calculated widths of its phonons are on average 12.9% of their frequencies, and we trust this perturbation theory only up to 8%. Without four-phonon scattering, whose calculated rates are unsure once they are so high, the mean width would be 8.6%. The fitted force constants give no imaginary phonon.", "The solution itself came to 0.49 W/(m K), as a mean over directions. That and the figures below may be far off, and count as no values. In our tests, crystals that were too anharmonic mostly came out at 0.4 to 0.9 times their measured conductivities, but CuI at 4 times. The force constants were fitted to the forces in 100 randomly displaced supercells, with Born charges found by perturbation theory with r²SCAN.", "By direction, the solution came to 0.49 W/(m K) in the plane of a and b, and 0.49 along c.", "The heat capacity is 1.43 MJ/(m³ K). In displacements as large as classical thermal motion's, the cubic forces are 29% of the harmonic ones. The strongest bonds set that figure, which says little of a loosely held atom. Over all the modes, most of which carry little heat, the phonons' widths are on average 12.9% of their frequencies, and would be 8.6% without four-phonon scattering. Four-phonon collisions make 21% of the scattering of those that carry the heat.", "Half of the heat is carried by phonons below 34 cm⁻¹, and nine tenths below 112, in a spectrum that reaches 235. Half is carried by free paths of over 4.4 nm, in modes that hold 0.96% of the heat capacity. Half is carried by phonons that are faster than 2.0 km/s, and half by those that live longer than 2.3 ps. These medians follow whichever modes still carry the heat, so more scattering can raise them.", "By frequency, in steps of 20 cm⁻¹ from zero, the shares of the heat are 22, 36, 15, 12, 4, 2, 2, 2 and 2%, with 4% above 180. By branch, counted from the lowest at each wavevector, the first 6 carry 26, 21, 21, 4, 4 and 4%, and the other 21 together 20%.", "These are the 8 modes with the largest shares of the heat on this mesh of 1,215 wavevectors, each with its number of equivalent wavevectors, its frequency, speed and lifetime, and their joint share: branch 3 at q = (1/9, 0, 0), ×6, 21 cm⁻¹, 3.9 km/s, 9.3 ps, 7.0%; branch 1 at q = (1/9, 0, 1/15), ×12, 14 cm⁻¹, 2.0 km/s, 18 ps, 5.9%; branch 1 at q = (1/9, 0, 0), ×6, 11 cm⁻¹, 2.1 km/s, 22 ps, 5.0%; branch 3 at q = (1/9, 0, 1/15), ×12, 28 cm⁻¹, 3.8 km/s, 3.7 ps, 4.4%; branch 3 at q = (0, 0, 1/15), ×2, 18 cm⁻¹, 3.7 km/s, 15 ps, 3.4%; branch 2 at q = (1/9, 0, 1/15), ×12, 15 cm⁻¹, 2.0 km/s, 7.1 ps, 2.5%; branch 2 at q = (1/9, 0, 0), ×6, 12 cm⁻¹, 2.1 km/s, 10 ps, 2.3%; branch 1 at q = (1/9, 0, 2/15), ×12, 22 cm⁻¹, 1.9 km/s, 5.4 ps, 1.3%. The modes nearest Γ also stand for the longer waves that the mesh misses, so their shares, and those of the lowest frequencies, depend on the mesh. The four-phonon rates are sampled at random, so the lifetime and share of a mode that is scattered mostly that way can be far off.", "It would be 19% higher without four-phonon scattering, the same with one isotope of each element, and the same by relaxation times. Tunnelling between modes gives 40% of it, or 0.20 W/(m K), which is left out of the shares of the heat above. Our own correction for the longest sound waves, which phono3py's mesh samples poorly, gives 8% of the conductivity. In grains of 100 nm, whose walls scatter every phonon, it is 0.46 W/(m K), or 94% as much. That includes 0.20 W/(m K) of tunnelling, which was calculated again with the walls' scattering added to the modes' widths. Of the heat in those grains, tunnelling aside, half is carried below 38 cm⁻¹ and nine tenths below 127, and the lowest three branches carry 64%. Tunnelling isn't calculated again for the mean values without four-phonon scattering and with one isotope of each element, but is held at 0.20 W/(m K).", "By the fitted force constants, the lowest optical mode at Γ is 47 cm⁻¹, moving the atoms mostly along c, with 100% of its kinetic energy on Ba (100% on Ba2); and the lowest mode of the waves that double the cell, at M, is 39 cm⁻¹, moving the atoms mostly along c, with 94% of its kinetic energy on Ba (94% on Ba2). Under 40 cm⁻¹ the fit can be off by tens of cm⁻¹, and can hide a weak instability. A mode can be low because its atoms are heavy, so these shares needn't show which atom is held most loosely.", "At 600 K its phonons are strongly damped. Heat then also shifts their frequencies, which is left out, and can change the value by a third or more.", "A separate calculation of its harmonic spectrum, by frozen waves, found no imaginary mode at its own wavevectors."]}, "run_times": {"this_property": ["Drawing of randomly displaced supercells: 1 s on 4 vCPUs (Intel Xeon).", "r²SCAN+rVV10 single point, 66 runs: from 10 s (36 atoms, 2 k-points) to 27 s (36 atoms, 4 k-points) on 4 vCPUs (Intel Xeon), summing to 19 min.", "r²SCAN+rVV10 single point, 38 runs: from 6 s (45 atoms, 4 k-points) to 35 s (45 atoms, 6 k-points) on 16 vCPUs, summing to 5.7 min.", "r²SCAN DFPT permittivity and Born charges with their ground state (9 atoms, 45 k-points, further k-points of its own for the field's response): 41 s on 4 vCPUs (Intel Xeon).", "phono3py and FourPhonon, phonon Boltzmann transport with three-phonon scattering and randomly sampled four-phonon processes, after a fit of force constants to given forces (9 atoms, 1,215 three-phonon q-points): 3.8 min on 16 vCPUs (AMD EPYC).", "Together these used 3.9 vCPU-hours."]}}